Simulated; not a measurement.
{"formula": "YNbO4", "space_group": "I4_1/a", "property": "point defect", "of": {"defect": "interstitial Nb"}, "method": {"name": "r²SCAN supercell at one k-point, searched from several starting structures in PBEsol, relaxed in VASP, given its energies by single points in our DFT code, corrected for its size, and set against HSE06's band edges", "program": "VASP 6.6.1 for the supercells' structures, with our DFT code for their energies, our DFT code for the band edges and the permittivity, and pydefect 0.10.1 for the correction", "known_error": "This sort of defect wasn't checked systematically, but donors' levels deeper than 0.1 eV were 0.4 eV from measured ones on average, and anion vacancies' 0.6 eV; formation energies were 0.5 eV off for Schottky and Frenkel pairs, nearly all in halides, and a like calculation of neutral oxygen vacancies was 0.8 eV off. All those tests but the oxygen vacancies' had VASP's energies for the supercells, and not our DFT code's. The cells weren't relaxed again in our DFT code, which would usually change the energies only slightly. A capture's relaxation and emission peak are more sensitive to that."}, "notes": ["Those differ slightly, which adds to the error of any difference between the runs, and can by itself fail a check.", "Charges from +5 to −1 were calculated, in a supercell of 60 atoms whose images lie 9.9 Å apart. There, at one mean-value k-point, away from Γ, VASP relaxed 19 defect structures with PBEsol, and then, with r²SCAN, the best at each charge that the defect held. A relaxation stops, often at its first step in the second functional, once it is predicted to gain under 4 meV more in the first or 8 meV in the second, and that gain is counted. One that runs out of steps may have up to 50 meV left. The size correction (after Kumagai and Oba) uses a static permittivity of 14 to 21 by axis.", "The remaining notes are on the crystal's structure and ground state.", "A measured crystal that otherwise matches it is reported with a distortion to a lower symmetry, which the calculated one lacks.", "In a wide-gap oxide of Ti, V, Nb, Ta, Mo or W, the gap in r²SCAN is typically 0 to 15% below the measured edge of absorption, by our tests."], "caution": "Some of these results are doubtful; see the notes after them.", "structure": {"origin_choice": 2, "cell": {"a": 5.198, "c": 10.983}, "sites": [["Y", "4a", 0, 0.25, 0.125], ["Nb", "4b", 0, 0.25, 0.625], ["O", "16f", 0.1774, 0, 0.2853]], "relaxed_in": "r²SCAN", "starting_structure": "a calculated one from the Materials Project"}, "values": {"host_band_gap_eV": 5.46, "stable_charges": [5, 3, 2, 1, 0, -1], "transition_levels": [{"charges": "+5/+3", "above_valence_band_eV": 2.99, "below_conduction_band_eV": 2.46}, {"charges": "+3/+2", "above_valence_band_eV": 3.29, "below_conduction_band_eV": 2.17}, {"charges": "+2/+1", "above_valence_band_eV": 3.49, "below_conduction_band_eV": 1.96}, {"charges": "+1/0", "above_valence_band_eV": 4.38, "below_conduction_band_eV": 1.08}, {"charges": "0/-1", "above_valence_band_eV": 4.64, "below_conduction_band_eV": 0.82}], "formation_energy_with_fermi_level_at_valence_band_top_eV": {"+5": -13.5, "+4": -10.35, "+3": -7.51, "+2": -4.22, "+1": -0.73, "0": 3.65, "-1": 8.29}, "formation_energy_with_fermi_level_in_mid_gap_eV": 0.14, "growth_for_these_energies": {"favours_the_defect": "most", "chemical_potentials_from_elements_at_0_K_eV": {"Nb": -0.24}, "in_equilibrium_with": ["solid Y₁₁Nb₃O₂₄ (structure by analogy)", "solid YNb₃O₆ from our own calculations"]}, "opposite_growth": {"chemical_potentials_from_elements_at_0_K_eV": {"Nb": -8.31}, "in_equilibrium_with": ["O₂ gas at 1000 K and 1 bar", "solid Y₁₁Nb₃O₂₄ (structure by analogy)"], "adds_to_formation_energy_eV": 8.07}, "unpaired_electrons": {"+5": 0, "+3": 0, "+2": 1, "+1": 0, "0": 1, "-1": 0}, "capture_of_a_carrier": {"charge_before": 3, "captures": "hole", "zero_phonon_line_eV": 2.83, "relaxation_energy_eV": 1.44, "mean_phonon_energy_meV": null, "huang_rhys_factor": null, "classical_barrier_to_nonradiative_capture_eV": null, "emission_peak_if_radiative_eV": 1.39, "emission_width_at_300_K_eV": 0.79}}, "ground_state": {"method": "r²SCAN", "program": "our DFT code", "energy_above_hull_meV_per_atom": 0, "magnetic_order": "none"}, "notes_on_the_results": {"notes": ["Aligned by the mean electrostatic potential, HSE06's valence-band top lies 0.71 eV below r²SCAN's, and its conduction-band bottom 0.44 eV above r²SCAN's, whose gap is 4.31 eV with the supercell's settings. Unless it is said below, a deep level stays put while those edges move, so its depth changes by that edge's shift.", "The formation energies and levels are from single points in our DFT code with r²SCAN, at the same k-point, on the structures that VASP relaxed: the perfect cell's and the defect's at charges of +5, +4, +3, +2, +1, 0 and −1. The elements' energies are our DFT code's too, as the chemical potentials are. The structures, the spins, the orbitals that decide which states count and the relaxation that follows a capture are VASP's. So are r²SCAN's own gap and band edges above, and the energy by which the perfect crystal traps a carrier, which therefore compares only roughly with the energies here.", "The level (+5/+3) takes more than one electron at once (negative U), and there the charge +4 lies 0.16 eV higher.", "At a charge of +3, it has 6 O at 2.02 to 2.11 Å. At a charge of +2, with one unpaired electron and 77% of the atoms' spin on two Nb, it has 6 O at 2.02 to 2.16 Å. At a charge of +1, it has 6 O at 2.04 to 2.27 Å. At a charge of +5, it has 6 O at 1.85 to 2.14 Å, and one Nb atom has moved 1.4 Å away from it. At a charge of 0, with one unpaired electron and 85% of the atoms' spin on three Nb, it has 6 O at 2.13 to 2.21 Å and 1 Nb at 2.57 Å.", "From its element at 0 K, whatever else that would form, it costs 0.24 eV less.", "At a charge of +3 the defect can capture a hole from the valence-band top, which frees 2.83 eV. The atoms then move, and give 1.44 eV to phonons, so the emission peaks at 1.39 eV. Of that relaxation, 0.88 eV is the correction for the cell's size, mostly for the ions' polarisation beyond it. The motion and its forces are only those within the cell. By the forces that set off that motion, the phonons' mean energy is 68 meV, and so the Huang–Rhys factor is 21. That makes the band 0.74 eV wide at half its height in the cold, and 0.79 eV at 300 K. The two states' parabolas cross 0.34 eV up, which is the classical barrier to capture without light. Any error in HSE06's gap passes into these energies. This capture is at the level (+4/+3), 2.83 eV above the valence-band top and 2.62 eV below the conduction-band bottom. That isn't among the levels above, since the state at a charge of +4 misses being stable by 0.16 eV where it comes nearest. In that state, with one unpaired electron and 81% of the atoms' spin on two Nb, it has 6 O at 1.88 to 2.22 Å, and one Nb atom has moved 1.3 Å away from it. The atoms' path between the two charges isn't known, so the phonons' energy, the Huang–Rhys factor and the barrier can't be trusted. The hole is taken from its band's edge, though by this method it first traps itself in this crystal, by 0.40 eV, which would lower the zero-phonon line by as much. In our tests in GaN, this method's emission peaks were 0.15 to 0.9 eV too low.", "Where Nb has a partly filled d or f shell, its levels are less sure, since r²SCAN misplaces such a shell. At a charge of +5 the correction for the cell's size is 3.0 eV. It takes the charge as a point, and hasn't been tested here at so high a charge, so what rests on that state is less sure than usual.", "O₂ is taken as no richer than at 1000 K and 1 bar, and all else is at 0 K. With the Fermi level less than 2.70 eV above the valence-band top its energy is below zero, so it would form until it had pushed the Fermi level back.", "The size correction reaches 3.0 eV, so the energy at a charge of +5, +4 and +3 is less sure. By this method, the last electron at a charge of −1 is bound hardly more deeply, if at all, than one that traps itself in the perfect crystal, which gains 0.70 eV with its self-interaction avoided. So it may belong or pass to the host, and that charge may not be stable. The charge +2 is stable by only 0.10 eV, which is within this method's error, so it may not be stable at all. Its structure at a charge of −1 isn't described here, and may differ by bonds that are broken or made. Each charge's spin was chosen in PBEsol, at a k-point that splits degenerate levels, so a higher one may be the true one. Only its likeliest places were calculated, so a lower one may have been missed. Only the nearest neighbours are listed, so longer bonds may be left out. In such a compound of Nb, HSE06's gap may be too wide as well as too narrow, and the levels' depths err with it. The edges' error also passes into the formation energies of charged states, and of those with a shallow or localised carrier.", "Another form of this crystal is 3 meV per atom lower, so this one may be unstable to a distortion that this supercell can't hold."]}, "run_times": {"this_property": ["Our DFT code, r²SCAN single point (12 atoms, 75 k-points): 5 s on 4 vCPUs (AMD EPYC).", "Our DFT code, HSE06 single point with band energies (12 atoms, 32 k-points, bands at 3 k-points): 29 s on 16 vCPUs (AMD EPYC).", "Our DFT code, r²SCAN single point with band energies (12 atoms, 128 k-points, bands at 4 k-points): 8 s on 4 vCPUs (AMD EPYC).", "Our DFT code, r²SCAN DFPT Γ-point phonons, permittivity and Born charges with their ground state (12 atoms, 75 k-points, further k-points of its own for the field's response): 14 s on 16 vCPUs (AMD EPYC).", "pydefect, finite-size charge corrections, 25 runs: 2 to 4 s each on 4 vCPUs, summing to 64 s.", "Our DFT code, r²SCAN single point, 8 runs (1 k-point): from 27 s (61 atoms, charged cell) to 80 s (61 atoms, spin-polarised) on 4 vCPUs (Intel Xeon), summing to 6.5 min.", "Its runs, timed or not, include those on the perfect crystal, and any on an element, but not those behind its hull of competing phases."]}}